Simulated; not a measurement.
{"formula": "MnSe2", "space_group": "Pa-3", "property": "a magnetic insulator's quasiparticle gap, and each spin's band edges", "method": {"name": "spin-polarised G₀W₀, starting from the crystal as relaxed in r²SCAN", "program": "VASP 6.6.1", "settings": {"start": "r²SCAN"}, "as_run": ["G₀W₀ from r²SCAN, by VASP, on its structure and magnetic order from r²SCAN, with the screening's full dependence on frequency and without spin–orbit coupling or phonons.", "The shifts are those of like states in self-consistent r²SCAN+U, at the edges' k-points and others near them in energy. That run has a U of 4 eV, starts from the collinear filling of the d orbitals, and tries no other."], "by_quantity": ["band gap, least direct gap: G₀W₀ from r²SCAN", "band gap: G₀W₀ from r²SCAN with spin–orbit coupling"], "spin_orbit_shift_from": {"band gap": "r²SCAN+U"}, "in_general": "One step of many-body perturbation theory corrects each spin's band edges, in the ground state's magnetic order. Multiplets and phonons are left out, as is spin–orbit coupling unless named. Against 15 magnets' measured, mostly optical gaps, G₀W₀ from r²SCAN missed by 0.35 eV on average. From HSE06 it was near for Mn²⁺, and otherwise 0.8–1.8 eV too wide. In one more, nearly gapless in r²SCAN, both were far too narrow. VASP calculates every self-energy. Our own scripts extrapolate its results in mesh and basis, carry the basis's effect from state to state by a fit, interpolate between k-points, and add spin–orbit shifts from r²SCAN+U, or else PBEsol+U.", "caveats": ["In tests on several magnets, a second GW code with other pseudopotentials gave gaps up to 0.6 eV wider or narrower, which the stated numerical error doesn't cover."]}, "caution": "Some of these results are doubtful; see the notes after them.", "structure": {"cell": {"a": 6.407}, "sites": [["Mn", "4a", 0, 0, 0], ["Se", "8c", 0.3924, 0.3924, 0.3924]], "relaxed_in": "r²SCAN", "starting_structure": "a measured one from the Crystallography Open Database"}, "values": {"band_gap_by_G₀W₀_from_r²SCAN_in_eV": 1.41, "least_direct_gap_within_one_spin_by_G₀W₀_from_r²SCAN_in_eV": 1.59, "splitting_of_the_conduction_edge_between_the_spins_by_G₀W₀_from_r²SCAN_in_eV": 0, "splitting_of_the_valence_edge_between_the_spins_by_G₀W₀_from_r²SCAN_in_eV": 0, "edges_in_opposite_spins_by_G₀W₀_from_r²SCAN": false, "band_gap_of_the_r²SCAN_run_from_which_G₀W₀_starts_in_eV": 0.77, "margin_from_the_conduction_edge_up_to_the_lowest_empty_d_level_by_G₀W₀_from_r²SCAN_in_eV": 1.21, "band_gap_by_G₀W₀_from_r²SCAN_with_spin–orbit_coupling_in_eV": 1.4, "splitting_of_the_conduction_edge_between_the_spins_by_G₀W₀_from_r²SCAN_with_spin–orbit_coupling_in_eV": 0, "margin_from_the_conduction_edge_up_to_the_lowest_empty_d_level_by_G₀W₀_from_r²SCAN_with_spin–orbit_coupling_in_eV": 1.21}, "notes_on_the_results": {"notes": ["G₀W₀ from r²SCAN, by VASP, on its structure and magnetic order from r²SCAN, with the screening's full dependence on frequency and without spin–orbit coupling or phonons.", "Band gap by G₀W₀: 1.41 eV, indirect. The least direct gap is 1.59 eV. That is in the zone of the magnetic cell, which is twice as large as the crystal's primitive cell and folds its bands.", "By their charge within the atoms' spheres, at the nearest k-points that were calculated, the states at the top are 40% Se p and 33% Mn d, and those at the bottom 38% Se p and 16% Mn d. At the k-points that were calculated, the lowest empty level with 35% or more of its charge in d orbitals lies 1.21 eV above the bottom. It has 72% in them, with most on Mn. In r²SCAN that margin is 1.01 eV. The bands are mixed, so counting d levels from another share moves G₀W₀'s margin, to 0.13 eV from 30%. In these runs r²SCAN's own gap is 0.77 eV. The electrons' permittivity ε∞, in the RPA on r²SCAN's orbitals, is 10.9 on the finest mesh, and 9.3 on the one before. The quasiparticles' weights Z are 0.71 at the top and 0.73 at the bottom.", "Convergence: meshes of 2 and 8 k-points, with the screening and the empty bands cut off at 100 eV, put the two edge states 1.46 eV apart. Extrapolating the mesh changes that by −0.02 eV, and extrapolating the basis by −0.04 eV. These steps are numerical, and only their sum is G₀W₀'s gap. The basis's effect was found on a coarse mesh, in the chemical cell with parallel spins, with cutoffs of up to 330 eV, and carried to these states by a fit on their orbitals. The gap's numerical error is about ±0.20 eV, mostly from the basis.", "With spin–orbit coupling and the spins along c, the gap is 1.40 eV and the lowest empty d level lies 1.21 eV above the bottom. The shifts are those of like states in self-consistent r²SCAN+U, at the edges' k-points and others near them in energy. That run has a U of 4 eV, starts from the collinear filling of the d orbitals, and tries no other."], "on_the_method": {"caveats": ["Its least direct gap is in the zone of its magnetic cell, which is larger than the crystal's primitive cell and folds its bands, so an indirect gap can appear direct.", "The gap's numerical error is about ±0.20 eV, mostly from the basis."], "uncertainty_of_the_calculation": {"band gap": "0.2 eV"}}}, "run_times": {"this_calculation": ["VASP, G₀W₀@r²SCAN quasiparticle energies with their ground state, 2 runs (100 eV screening cutoff, spin-polarised): 2.8 min (12 atoms, 1 k-point, 720 bands) and 40 min (24 atoms, 2 k-points, 1,440 bands) on 16 vCPUs (Intel Xeon).", "VASP, G₀W₀@r²SCAN quasiparticle energies with their ground state, 3 runs (spin-polarised): from 18 min (12 atoms, 1 k-point, 2,624 bands, 260 eV screening cutoff) to 4.4 h (24 atoms, 2×2×2 k-mesh, 1,440 bands, 100 eV screening cutoff) on 32 vCPUs, summing to 5.7 h.", "VASP, r²SCAN+U band energies with and without spin–orbit coupling, including ground states in r²SCAN and r²SCAN+U (24 atoms, 1 k-point, spin-polarised): 1.8 h on 16 vCPUs (Intel Xeon).", "Together these used 221 vCPU-hours."]}}